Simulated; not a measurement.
{"formula": "C12H13NO4S", "space_group": "P-1", "property": "refractive index and optical absorption", "method": {"name": "r²SCAN+rVV10 by independent particles, moved to HSE06's gap, without excitons, local fields, phonons or spin–orbit coupling", "program": "dft", "known_error": "In our tests on three crystals of molecules or rare-gas atoms the refractive index was 6 to 9% too high, partly because their relaxed cells are denser than the measured ones."}, "notes": ["Local fields, which are strong in a molecule or a molecular ion, would lower the index most along its bonds, and can halve the birefringence, though they hardly changed a carbonate's.", "The onsets rest on HSE06's gap, which is too narrow in such crystals, and leave out excitons, which lower a real edge and so take back much of that error, or reverse it. In our two tests, that gap lay 0.3 and 0.4 eV above the measured edge of absorption.", "Coordinates of k are in the reciprocal axes of the conventional cell.", "The remaining notes are on the crystal's structure and ground state.", "In a crystal of molecules, the gap in r²SCAN+rVV10 was typically 35 to 45% narrower than by G₀W₀ in our tests."], "structure": {"cell": {"a": 5.853, "b": 8.166, "c": 12.833, "alpha": 106.75, "beta": 92.16, "gamma": 105.6}, "sites": [["C", "2i", 0.0657, 0.2162, 0.1618], ["C", "2i", 0.1002, 0.164, 0.2539], ["C", "2i", 0.0951, 0.7091, 0.2716], ["C", "2i", 0.0922, 0.9341, 0.7081], ["C", "2i", 0.1299, 0.3747, 0.7857], ["C", "2i", 0.148, 0.3352, 0.5567], ["C", "2i", 0.1648, 0.8309, 0.8918], ["C", "2i", 0.205, 0.3726, 0.8972], ["C", "2i", 0.2935, 0.7896, 0.2162], ["C", "2i", 0.2762, 0.5035, 0.6475], ["C", "2i", 0.3226, 0.9818, 0.7623], ["C", "2i", 0.3586, 0.9289, 0.8544], ["H", "2i", 0.0643, 0.9754, 0.6369], ["H", "2i", 0.1061, 0.2505, 0.9126], ["H", "2i", 0.1315, 0.363, 0.479], ["H", "2i", 0.2165, 0.2933, 0.1327], ["H", "2i", 0.1763, 0.4861, 0.9597], ["H", "2i", 0.1958, 0.7904, 0.9631], ["H", "2i", 0.1762, 0.602, 0.663], ["H", "2i", 0.2784, 0.1968, 0.2958], ["H", "2i", 0.2343, 0.2299, 0.5487], ["H", "2i", 0.3957, 0.3858, 0.9039], ["H", "2i", 0.4529, 0.5608, 0.628], ["H", "2i", 0.4886, 0.96, 0.3631], ["H", "2i", 0.4629, 0.0366, 0.1042], ["O", "2i", 0.2435, 0.932, 0.4684], ["O", "2i", 0.2842, 0.6295, 0.435], ["O", "2i", 0.2852, 0.7358, 0.116], ["O", "2i", 0.3158, 0.4637, 0.7474], ["N", "2i", 0.485, 0.9222, 0.2803], ["S", "2i", 0.1454, 0.7409, 0.4122]], "relaxed_in": "r²SCAN+rVV10", "starting_structure": "a measured one from the Crystallography Open Database"}, "values": {"refractive_index_at_long_wavelengths": 1.76, "electronic_permittivity": 3.11, "refractive_index_at_589_nm": 1.81, "refractive_index_at_589_nm_by_polarisation": {"at 33° from b": 1.59, "at 12° from c": 1.83, "at 35° from a": 1.97}, "birefringence_at_long_wavelengths": 0.323, "birefringence_at_589_nm": 0.376, "abbe_number": 24, "onset_of_direct_absorption_at_1_per_μm_eV": 4.39, "onset_above_band_gap_eV": 0.12, "onset_of_direct_absorption_at_10_per_μm_eV": 4.41, "direct_absorption_at_589_nm_per_μm": 0, "efficiency_of_an_ideal_solar_cell_0.5_μm_thick_by_direct_absorption_percent": 0.0}, "ground_state": {"method": "r²SCAN+rVV10", "program": "dft", "energy_above_hull_meV_per_atom": 230, "magnetic_order": "none"}, "notes_on_the_results": {"notes": ["Every transition is moved up by 0.81 eV, which makes the least direct gap 4.39 eV, as in HSE06. The band gap in HSE06 is 4.27 eV, and without phonons nothing is absorbed between the two.", "The transition across r²SCAN+rVV10's least direct gap, at the zone-boundary point k = (0.5, 0, 0), is weak: its Kane energy 2|p|²/m is 0.97 eV, as a mean over polarisations. That is summed over the 2 transitions within about 0.03 eV of the lowest. The first transition at that point whose mean Kane energy is 1 eV or more lies 0.58 eV higher. But absorption is strong just above that gap, so the transition across the least direct gap doesn't describe the edge.", "Some polarisation reaches 1 per μm at 4.39 eV, and at 5.30 eV all of them do, a spread of 0.91 eV. The first polarisation lies at 47° from a and the last at 38° from b, 73° apart. In between, the strongest absorption falls back to 1.0 per μm, at 4.80 eV.", "Up to 11 eV, the mean ε₂, smoothed by 0.1 eV, has peaks of 2.9 at 4.6 eV, 3.0 at 5.5 eV, 2.5 at 6.2 eV and 1.9 at 7.4 eV.", "The remaining notes are on the crystal's structure and ground state.", "Its volume ends 7% smaller than in the measured structure from which it began. The calculation leaves out thermal and zero-point expansion."]}, "run_times": {"this_property": ["HSE06 single point with band energies (62 atoms, 16 k-points, bands at 4 k-points): 34 s on 32 vCPUs (Intel Xeon).", "r²SCAN+rVV10 single point with independent-particle optics (62 atoms, 36 k-points, 238 bands, k·p interpolation between the k-points): 47 s on 16 vCPUs (Intel Xeon).", "r²SCAN+rVV10 single point with independent-particle optics (62 atoms, 36 k-points, 1 k-point for the optics, 91 empty bands): 50 s on 16 vCPUs (Intel Xeon).", "Together these used 44 vCPU-minutes."]}}